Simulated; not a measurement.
{"formula": "NaNpF5", "space_group": "C2/c", "property": "relaxed structure and formation energy", "method": {"name": "r²SCAN", "program": "dft", "known_error": "On compounds of Pa to Cm in our tests, with or without rVV10, it missed over 50 measured formation enthalpies by 0.07 to 0.08 eV per atom and 147 volumes by 2.2% on average."}, "notes": ["A learned potential took the relaxation's first steps, and DFT finished it. No distortion of lower symmetry was looked for, except any that an order of spins or orbitals brings, so the crystal may be unstable against one.", "The values with spin–orbit coupling rest on a further run, with no atom moved and the spins started along c. All the others leave it out. With Pa to Cm we haven't tested the coupling's effect on the formation energy against measurement, and it can differ much between functionals and between programs.", "The hull is built from a list of measured and predicted phases of these elements, in the same method. Most of those were relaxed by a learned potential and then loosely by DFT, which in a few left the potential's cell as it was.", "In our tests the cohesive energies of Th to Cm missed by up to 1 eV per atom.", "A label such as F1 counts that element's sites, in the structure's order.", "The formation energy is relative to bcc Na, α-Np and F₂ molecules.", "Our list of phases has no other structure of this formula, so none was compared.", "A partly filled 5f shell has several states in r²SCAN, and a calculation can end in one that is up to 0.1 eV per atom above the lowest, with another gap and another ranking of the magnetic orders.", "The moments on neptunium are the spins alone, without the orbital moment, which opposes the spin and is usually as large or larger. The real moments on neptunium, and their order, may be quite different, or they may vanish.", "Neptunium has no stable isotope, so this crystal is radioactive.", "r²SCAN can choose the wrong magnetic order, or give one to a crystal that really has none."], "caution": "Some of these results are doubtful; see the notes after them.", "structure": {"cell": {"a": 9.607, "b": 6.869, "c": 8.667, "beta": 117.61}, "sites": [["Na", "4e", 0, 0.4804, 0.25], ["Np", "4a", 0, 0, 0], ["F", "4e", 0, 0.1076, 0.25], ["F", "8f", 0.0406, 0.2938, 0.955], ["F", "8f", 0.244, 0.0584, 0.6399]], "relaxed_in": "r²SCAN", "before_relaxation": {"source": "a calculated one from the Alexandria database", "space_group": "C2/c", "cell": {"a": 9.699, "b": 6.935, "c": 8.731, "beta": 117.13}, "sites": [["Na", "4e", 0, 0.4792, 0.25], ["Np", "4a", 0, 0, 0], ["F", "4e", 0, 0.1057, 0.25], ["F", "8f", 0.0351, 0.2926, 0.955], ["F", "8f", 0.2414, 0.0494, 0.6352]]}}, "values": {"formation_energy_eV_per_atom": -3.658, "energy_above_hull_meV_per_atom": 97, "cohesive_energy_eV_per_atom": 5.06, "band_gap_eV": 1.83, "gap_is_direct": true, "least_direct_gap_eV": 1.83, "density_g_per_cm3": 4.65, "volume_Å3_per_atom": 18.1, "magnetic_order": "ferromagnetic", "kind_of_order_is_decided_in_this_method": false, "net_moment_μB_per_formula_unit": 3.0, "formation_energy_with_spin_orbit_eV_per_atom": -3.657, "band_gap_with_spin_orbit_eV": 1.74, "dimensions_of_bonding": 3, "is_polar": false, "nearest_neighbours_Å": {"Np–F": 2.12, "Na–F": 2.2}, "neighbours": {"Na": "7 F (4 at 2.20 to 2.25, 1 at 2.56 and 2 at 3.04 Å)", "Np": "6 F (2 at 2.12, 2 at 2.13 and 2 at 2.29 Å) [NpF₆ octahedron, angles 87 to 93°]", "F1": "2 Np at 2.29 Å (142° apart) and 1 Na at 2.56 Å", "F2": "1 Np at 2.13 Å and 2 Na at 2.25 and 3.04 Å", "F3": "1 Np at 2.12 Å and 1 Na at 2.20 Å"}, "shortest_distances_of_other_pairs_Å": {"Na–Np": 3.95}, "lowest_mixture_of_other_formulas": [{"formula": "NaNp2F9", "space_group": "Cc", "share_of_atoms": 0.571, "formation_energy_eV_per_atom": -3.867, "structure_is_by_analogy": true}, {"formula": "Na2NpF6", "space_group": "Immm", "share_of_atoms": 0.429, "formation_energy_eV_per_atom": -3.605, "structure_is_from": "our own calculations"}], "energy_above_that_mixture_meV_per_atom": 97}, "notes_on_the_results": {"notes": ["The lowest orders that were compared lie within 1 meV per magnetic atom of each other, so in this method the crystal would order only below about 10 K, if at all, unless other pairs of spins couple more strongly.", "Through its 7 F, Na shares edges with 2 Na and 2 Np, and corners with 4 Np. Through its 6 F, Np shares edges with 2 Na, and corners with 4 Na and 2 Np (Np–F–Np 142°).", "The NaNp₂F₉ in the mixture lies 4 meV per atom below a measured form, which is in space group Pnma (COD 2106862).", "The magnetic order is undecided, since the lowest states are too close to rank with confidence.", "The band gap is direct, at the zone-boundary point k = (1, 0, 0). Both edges of the gap belong to the majority spin. The conduction bands are as low at Γ, to within 0.01 eV. r²SCAN puts the filled 5f levels of neptunium too high and the empty ones too low, so the real gap may be much wider than r²SCAN's, as it was by 1.5 to 2 eV in our tests of three dioxides. Here k is in the reciprocal axes of the conventional cell."]}, "run_times": {"relaxation_and_ground_state": ["The learned potential PET-OMat, first guess at the structure, which DFT may not use (14 atoms): 7 s on 4 vCPUs (Intel Xeon).", "r²SCAN single point, 10 runs: from 29 s (14 atoms, 30 k-points, spin-polarised, light settings) to 2.4 min (28 atoms, 15 k-points, spin-polarised, light settings) on 4 vCPUs (Intel Xeon), summing to 11 min.", "r²SCAN single point, 8 runs (spin-polarised): from 13 s (28 atoms, 18 k-points, light settings) to 5.1 min (28 atoms, 96 k-points) on 16 vCPUs, summing to 12 min.", "r²SCAN relaxation (14 atoms, 45 k-points, spin-polarised, 11 steps): 3.0 min on 16 vCPUs (Intel Xeon).", "r²SCAN single point with band energies, 2 runs (14 atoms, 192 k-points, spin-polarised): 45 s (bands at 23 k-points) and 61 s (bands at 106 k-points) on 16 vCPUs (Intel Xeon).", "r²SCAN single point with band energies (14 atoms, 30 k-points, bands at 14 k-points, spin-polarised): 40 s on 4 vCPUs (AMD EPYC).", "r²SCAN+SOC single point with band energies (14 atoms, 30 k-points, bands at 14 k-points): 82 s on 16 vCPUs (Intel Xeon).", "Together these used 5.6 vCPU-hours."]}}